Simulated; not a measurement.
{"formula": "CaSbO3", "space_group": "R3", "property": "Bader charges", "method": {"name": "r²SCAN, with Bader's analysis of the density", "program": "our DFT code", "known_error": "In our tests on over 100 crystals, our DFT code's and VASP's mean charges of an element differed by 0.01 e in the median, and by about 0.3 e at most, in perchlorates, where our DFT code's match a calculation with all the electrons."}, "notes": ["Sites are numbered by element in the order of the structure's list, and are given only where an element's atoms differ by 0.05 e or more.", "A Bader charge is not an oxidation state: in a salt it's usually smaller, and in an alloy it also counts how the atoms share the space.", "Our own script averages the atoms' charges, and gives any maximum of the density on a bond between two like atoms of a non-metal or metalloid to those atoms.", "The values leave out spin–orbit coupling.", "The remaining notes are on the crystal's structure and ground state.", "The gap in r²SCAN is typically 20 to 30% too narrow, by our tests."], "values": {"mean_charges_e": {"Ca": 1.6, "Sb": 2.47, "O": -1.36}, "charges_of_unlike_sites_e": {"Sb1": 3.02, "Sb2": 1.93}, "mean_basin_volumes_Å3": {"Ca": 12.1, "Sb": 13.3, "O": 14.8}}, "structure": {"cell": {"a": 5.702, "c": 14.846}, "sites": [["Ca", "3a", 0, 0, 0], ["Ca", "3a", 0, 0, 0.2727], ["Sb", "3a", 0, 0, 0.4851], ["Sb", "3a", 0, 0, 0.784], ["O", "9b", 0.0703, 0.7327, 0.5519], ["O", "9b", 0.0801, 0.3774, 0.069]], "relaxed_in": "r²SCAN", "starting_structure": "a calculated one from the Open Quantum Materials Database"}, "ground_state": {"method": "r²SCAN", "program": "our DFT code", "energy_above_hull_meV_per_atom": 136, "magnetic_order": "none"}, "run_times": {"this_property": ["Our DFT code, r²SCAN single point with Bader charges (10 atoms, 320 k-points): 16 s on 4 vCPUs (AMD EPYC)."]}}